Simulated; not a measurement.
{"formula": "Cr3MnPd12", "space_group": "P4/mmm", "property": "magnetic ground state among collinear orders", "method": {"name": "r²SCAN", "program": "dft", "known_error": "On metals of V to Ni other than oxides and halides in our tests, it told rightly whether a magnet has a net moment or is an antiferromagnet in 82 of 96, made strong magnets' net moments 14% too large on average, and gave moments to 13 of 22 that have no magnetic order. Its competing phases and elements may have used any of our builds. Put on one zero, their energies agreed within 0.13 meV per atom in nine of ten, but about one magnetic run in fifty ended in another state."}, "notes": ["The moments are spins alone, and a site's is that within a sphere whose radius is about 0.4 of its atom's shortest bond.", "A label such as Cr1 counts that element's sites, in the structure's order.", "r²SCAN puts the magnetic metals Cr, Fe and Co too low in energy beside many of their compounds, so one that has been made can seem unstable, most of all where that element is among its competing phases.", "Plain r²SCAN's moments in the antiferromagnetic metals that we tested were about right where the measured ones are large, but 1 to 2 μB too high where those are about 2 μB or less. Plain r²SCAN also gives moments, small or large, to many metals that have no magnetic order."], "caution": "Some of these results are doubtful; see the notes after them.", "values": {"magnetic_order": "antiferromagnetic", "kind_of_order_is_decided_in_this_method": true, "net_moment_μB_per_formula_unit": 0.0, "site_moments_μB": {"Cr1": [3.46, -3.46], "Cr2": [3.43, -3.43], "Mn": [4.26, -4.26]}, "list_of_orders": [{"order": "the ground state's order (spins opposed in all of the Cr1–Cr2 pairs at 3.86 Å, all of the Cr2–Mn pairs at 3.89 Å and all of the Cr1–Cr1 pairs at 3.90 Å)", "energy_meV_per_magnetic_atom": -109}, {"order": "spins opposed in all of the Cr1–Cr2 pairs at 3.86 Å, none of the Cr2–Mn pairs at 3.89 Å and all of the Cr1–Cr1 pairs at 3.90 Å", "energy_meV_per_magnetic_atom": -102}, {"order": "spins opposed in none of the Cr1–Cr2 pairs at 3.86 Å, all of the Cr2–Mn pairs at 3.89 Å and all of the Cr1–Cr1 pairs at 3.90 Å", "energy_meV_per_magnetic_atom": -27}, {"order": "Cr opposed to Mn (spins opposed in none of the Cr1–Cr2 pairs at 3.86 Å, all of the Cr2–Mn pairs at 3.89 Å and none of the Cr1–Cr1 pairs at 3.90 Å)", "energy_meV_per_magnetic_atom": -25}, {"order": "parallel spins", "energy_meV_per_magnetic_atom": 0}]}, "structure": {"cell": {"a": 3.899, "c": 15.581}, "sites": [["Cr", "1a", 0, 0, 0], ["Cr", "2g", 0, 0, 0.2496], ["Mn", "1b", 0, 0, 0.5], ["Pd", "1c", 0.5, 0.5, 0], ["Pd", "1d", 0.5, 0.5, 0.5], ["Pd", "2h", 0.5, 0.5, 0.2496], ["Pd", "4i", 0, 0.5, 0.1249], ["Pd", "4i", 0, 0.5, 0.3745]], "relaxed_in": "r²SCAN", "starting_structure": "a calculated one from the Alexandria database"}, "ground_state": {"method": "r²SCAN", "program": "dft", "energy_above_hull_meV_per_atom": 5}, "notes_on_the_results": {"notes": ["By their coarse meshes of k-points, the list's energies can be several meV off.", "Spins are opposed in all of the Cr1–Cr2 pairs at 3.89 Å and in all of the Cr1–Cr1 pairs at 3.90 Å.", "This is the lowest state found from 13 collinear starts. The list's distances and energies, per Cr or Mn atom, are from rougher runs with fewer k-points, on the structure relaxed from parallel spins. With the two compared states relaxed and with the full k-points, this state lies 112 meV per Cr or Mn atom below parallel spins. The list leaves out further states, from −22 up."]}}